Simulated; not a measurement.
{"formula": "NbBr3Cl", "space_group": "C2/m", "property": "relaxed structure and formation energy", "method": {"name": "r²SCAN+rVV10", "program": "dft", "known_error": "On crystals of molecules or chains in our tests, it missed measured formation enthalpies by 0.07 eV per atom and volumes by 3% on average. Its competing phases and elements may have used any of our builds. Put on one zero, their energies agreed within 0.13 meV per atom in nine of ten, but about one magnetic run in fifty ended in another state."}, "notes": ["A learned potential took the relaxation's first steps, and DFT finished it. No distortion of lower symmetry was looked for, except any that an order of spins or orbitals brings, so the crystal may be unstable against one.", "The hull is built from a list of measured and predicted phases of these elements, in the same method. Most of those were relaxed by a learned potential and then loosely by DFT, which in a few left the potential's cell as it was.", "In our tests the cohesive energies of 22 transition metals missed by 0.4 eV per atom on average, and a compound carries its elements' errors in proportion.", "A label such as Br1 counts that element's sites, in the structure's order.", "The formation energy is relative to bcc Nb, solid Br₂ and Cl₂ molecules.", "Our list of phases has no other structure of this formula, so none was compared."], "caution": "Some of these results are doubtful; see the notes after them.", "values": {"formation_energy_eV_per_atom": -1.189, "energy_above_hull_meV_per_atom": 14, "cohesive_energy_eV_per_atom": 3.69, "band_gap_eV": 1.06, "gap_is_direct": false, "least_direct_gap_eV": 1.09, "density_g_per_cm3": 4.44, "volume_Å3_per_atom": 27.55, "magnetic_order": "none", "dimensions_of_bonding": 1, "is_polar": false, "nearest_neighbours_Å": {"Nb–Cl": 2.43, "Nb–Br": 2.46}, "neighbours": {"Nb": "2 Cl at 2.43 Å, 4 Br (2 at 2.46 and 2 at 2.70 Å) and 1 Nb at 3.01 Å [NbCl₂Br₄ octahedron, angles 83 to 103°]", "Br1": "2 Nb at 2.70 Å (97° apart)", "Br2": "1 Nb at 2.46 Å", "Cl": "2 Nb at 2.43 Å (77° apart)"}, "lowest_mixture_of_other_formulas": [{"formula": "NbBr4", "space_group": "C2/m", "share_of_atoms": 0.5, "formation_energy_eV_per_atom": -1.057, "structure_is_from": "the Materials Project"}, {"formula": "NbBr2Cl2", "space_group": "Immm", "share_of_atoms": 0.5, "formation_energy_eV_per_atom": -1.349, "structure_is_from": "OQMD"}], "energy_above_that_mixture_meV_per_atom": 14}, "structure": {"cell": {"a": 12.173, "b": 7.049, "c": 8.601, "beta": 131.71}, "sites": [["Nb", "4g", 0, 0.2136, 0], ["Br", "4i", 0.3045, 0, 0.8424], ["Br", "8j", 0.0346, 0.2467, 0.3153], ["Cl", "4i", 0.2084, 0, 0.1682]], "relaxed_in": "r²SCAN+rVV10", "before_relaxation": {"source": "a calculated one from the Open Quantum Materials Database", "space_group": "C2/m", "cell": {"a": 12.956, "b": 7.141, "c": 8.91, "beta": 131.03}, "sites": [["Nb", "4g", 0, 0.2145, 0], ["Br", "4i", 0.3171, 0, 0.8445], ["Br", "8j", 0.0242, 0.2455, 0.2988], ["Cl", "4i", 0.1953, 0, 0.1659]]}}, "notes_on_the_results": {"notes": ["Through its 4 Br and 2 Cl, Nb shares edges with 2 Nb.", "The strongest bonds, judged by their lengths, form chains, and the shortest contact between those is Br–Cl at 3.69 Å.", "No lower state came from starting with parallel or opposed spins.", "The band gap is indirect, from a point near k = (0.58, 0.17, −0.62) to Γ. The least direct gap lies at a point near k = (0.15, 0, −0.1). Here k is in the reciprocal axes of the conventional cell.", "At its size, the gap in r²SCAN+rVV10 is typically 20 to 40% too narrow, by our tests, and can be under half the real one."]}, "run_times": {"relaxation_and_ground_state": ["The learned potential PET-MAD, first guess at the structure, which DFT may not use (10 atoms): 12 s on 4 vCPUs (AMD EPYC).", "r²SCAN+rVV10 single point, 3 runs (10 atoms): from 7 s (24 k-points, light settings) to 25 s (32 k-points, spin-polarised) on 4 vCPUs (Intel Xeon), summing to 52 s.", "r²SCAN+rVV10 relaxation, 2 runs (10 atoms): 8 s (135 k-points, 2 steps) and 11 s (32 k-points, 7 steps) on 16 vCPUs (Intel Xeon).", "r²SCAN+rVV10 single point with band energies (10 atoms, 32 k-points, bands at 76 k-points): 9 s on 16 vCPUs (Intel Xeon).", "r²SCAN+rVV10 single point with band energies, 2 runs (10 atoms, 32 k-points): 12 s (bands at 27 k-points) and 12 s (bands at 11 k-points) on 4 vCPUs (Intel Xeon).", "Together these used 13 vCPU-minutes."]}}